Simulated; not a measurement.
{"formula": "Al2SiO5", "space_group": "P-1", "property": "quasiparticle band gap", "method": {"name": "G₀W₀ from r²SCAN, without phonons or spin–orbit coupling", "program": "dft", "known_error": "In our tests on 11 crystals to which it gave over 7 eV, G₀W₀ from r²SCAN missed the measured band gap by 0.45 eV on average and by up to 0.9, and was too wide in all five oxides and too narrow in three of four fluorides."}, "notes": ["Those differ slightly, which adds to the error of any difference between the runs, and can by itself fail a check.", "Excitons absorb light below this gap: by some tens of meV in a covalent semiconductor, by up to several tenths of an eV in an oxide, and by 1 to 4 eV where molecular ions or separate groups, such as NO₂⁻ or VO₄³⁻, hold them.", "The DFT code gives the quasiparticle levels, and our own scripts extrapolate them in plane waves and k-points and interpolate them onto a denser mesh of k-points.", "Coordinates of k are in the reciprocal axes of the conventional cell."], "structure": {"cell": {"a": 5.572, "b": 7.126, "c": 7.851, "alpha": 74, "beta": 89.98, "gamma": 78.88}, "sites": [["Al", "2i", 0.042, 0.3246, 0.296], ["Al", "2i", 0.1405, 0.9004, 0.3864], ["Al", "2i", 0.3357, 0.1115, 0.083], ["Al", "2i", 0.4504, 0.7028, 0.6988], ["Si", "2i", 0.2065, 0.7037, 0.065], ["Si", "2i", 0.3106, 0.2912, 0.6684], ["O", "2i", 0.0344, 0.2911, 0.0533], ["O", "2i", 0.0711, 0.2823, 0.5547], ["O", "2i", 0.1392, 0.8785, 0.6307], ["O", "2i", 0.1669, 0.8914, 0.1524], ["O", "2i", 0.2558, 0.4983, 0.2309], ["O", "2i", 0.2555, 0.501, 0.7249], ["O", "2i", 0.3192, 0.1223, 0.3151], ["O", "2i", 0.3711, 0.1094, 0.8532], ["O", "2i", 0.4352, 0.7167, 0.9354], ["O", "2i", 0.4549, 0.7249, 0.4546]], "relaxed_in": "r²SCAN", "starting_structure": "a measured one from the Crystallography Open Database"}, "values": {"band_gap_eV": 9.33, "gap_type": "indirect", "valence_top_at": "near k = (−0.23, 0.29, 0.26)", "conduction_bottom_at": "Γ", "least_direct_gap_eV": 9.46, "least_direct_gap_at": "Γ", "numerical_error_eV": 0.09, "quasiparticle_weight_at_valence_top": 0.82, "quasiparticle_weight_at_conduction_bottom": 0.86, "gap_between_the_same_states_in_r²SCAN_eV": 6.63, "gap_between_the_same_states_with_bare_exchange_eV": 17.0}, "measured": ["Measured: band gap 9.4 eV (kyanite, 300 K, normal-incidence specular reflectance)."], "ground_state": {"method": "r²SCAN", "program": "dft", "energy_above_hull_meV_per_atom": 0, "band_gap_eV": 6.63, "magnetic_order": "none"}, "notes_on_the_results": {"notes": ["On 18 k-points, with the screening and the empty bands cut off at 100 eV, G₀W₀'s gap is an unconverged 8.83 eV. Extrapolating the mesh, from 12 and 18 points, changes that by −0.02 eV. Extrapolating the basis, by runs with harder PAW files and cutoffs of up to 260 eV on a coarser mesh, and by a remainder that is fitted to higher cutoffs in small cells, changes it by +0.52 eV. An edge lies between the mesh's points, where the correction is interpolated. The numerical error is about ±0.09 eV, mostly from the basis."]}, "run_times": {"this_property": ["G₀W₀@r²SCAN quasiparticle energies with their ground state, 2 runs (32 atoms, 747 bands, 100 eV screening cutoff): 15 s (12 k-points) and 25 s (18 k-points) on 16 vCPUs (AMD EPYC).", "G₀W₀@r²SCAN quasiparticle energies with their ground state (32 atoms, 2 k-points, 747 bands, 100 eV screening cutoff): 13 s on 4 vCPUs (AMD EPYC).", "G₀W₀@r²SCAN quasiparticle energies with their ground state, 2 runs (32 atoms, 2 k-points): 2.1 min (829 bands, 105 eV screening cutoff) and 7.6 min (1,525 bands, 165 eV screening cutoff) on 4 vCPUs (AMD EPYC).", "G₀W₀@r²SCAN quasiparticle energies with their ground state (32 atoms, 2 k-points, 2,907 bands, 260 eV screening cutoff): 8.0 min on 16 vCPUs (AMD EPYC).", "r²SCAN single point with band energies (32 atoms, 36 k-points, bands at 11 k-points): 6 s on 16 vCPUs (AMD EPYC).", "Together these used 3.0 vCPU-hours."]}}